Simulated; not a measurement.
{"step": "TaF5* → TaF4* + F*", "covered_by": "Si*, 18 in the cell, or 11.8 a nm²", "face": "TaSi₂(10-12)", "about": "Part of a network of reactions for the thermal atomic layer deposition of TaSi2 on itself. The slab was cut from the crystal at rev-vdW-DF2's lattice (a = 4.800, c = 6.586 Å), and is 7.6 Å thick, with its lowest 52% of atoms held and Si outermost. In rev-vdW-DF2 it had the lowest surface energy of 24 endings of 6 low-index faces that aren't polar, each in its smallest cell, at chemical potentials midway between those of the film's equilibria with its two neighbouring solids. In rev-vdW-DF2's tests of this slab with Cl, CO and an adatom, a finer k-mesh than the energies' moved an energy of adsorption by up to 0.009 eV (0.6%), a wider cell (where the site was the same) by 0.01 eV (0.7%), and more held layers by 0.06 eV (3.8%), where the percentages are of those energies' mean size.", "method": "Plane-wave PAW DFT in our DFT code. rev-vdW-DF2 made the structures and vibrations, from starts that learned potentials proposed, and r²SCAN+rVV10, optB88-vdW and RPBE are single points on those structures. optB88-vdW is close kin to rev-vdW-DF2, so their agreement shows little. RPBE has no dispersion, so it binds large fragments too weakly, to the slab and to each other. A star marks what is adsorbed. Energies are electronic, with no zero-point energy unless they say so. PET-MAD ran with D3 dispersion. The slab is Ta27Si60, with its lowest 45 atoms held, in a cell of 1.53 nm² by 27.5 Å, with a dipole correction. Its k-mesh is 2×2 shifted for structures and 3×3 shifted for energies, which are extrapolated from a Gaussian smearing of 0.2 eV. Each energy had a search for lower electronic states. rev-vdW-DF2's also tested for a magnet, and the other methods have spin only where it found one. In a bond or a structure the slab's atoms are marked (s) and the layer's (l), and z is from the slab's highest atom under the layer alone. Atoms count as bonded within 1.22 times the sum of their covalent radii plus 0.1 Å, and hollows of different stacking aren't told apart. Wavenumbers are with the slab held still, so by the reduced mass the stretch of a bond to one of its atoms is too low, by up to about half where that atom is much the lighter. The layer is held still too, so the stretch of a heavy atom's bond to one of its light atoms can be several times too low. The layer serves as the surface. Its atoms stay near their places in the lowest arrangement found in which all touch the slab, and none of the slab's moves by over about 1.8 Å. Each energy is taken against that layer alone. Whatever the equation names is added to the whole layer. Whether such a layer would form, or last at a process's temperature, isn't tested here. Each reactant and product is at its lowest found, in a cell of its own with the whole layer.", "the_layer_alone_in_rev-vdW-DF2": {"copies_by_their_bonds": {"Si to 1 Si and 1 Ta": 5, "Si to 3 Si and 1 Ta": 4, "Si to 2 Si and 2 Ta": 4, "Si to 1 Si": 2, "Si to 4 Si and 2 Ta": 1, "Si to 1 Si and 2 Ta": 1, "no bond to the slab": 1}, "contacts_of_bonding_length_between_copies": {"Si–Si": 20}, "it_rebuilds_the_face": "It moves atoms of the slab by up to about 1.6 Å."}, "search": "The learned potential PET-MAD began 18 scans and 40 guesses with the bonds half made, and refined the lowest. DFT tried 3 of its lowest paths, and a lower one may exist. Moves between sites are taken to be faster than the step.", "known_errors": ["Against 15 barriers of small molecules on Ru, Rh, Ir and NiAl, derived from measurements (three are those of functionals that match molecular beams, one of them RPBE), the mean absolute error was 0.41 eV (46% of the mean size) in rev-vdW-DF2, 0.50 (55%) in r²SCAN+rVV10, 0.35 (39%) in optB88-vdW and 0.16 (18%) in RPBE. On average rev-vdW-DF2 put the 7 from the gas 0.56 eV (77%) too low, the 5 splittings on the surface 0.29 eV (31%) too low and the 3 recombinations 0.28 eV (22%) too high. In rev-vdW-DF2, 29 differences between them of over 0.2 eV (0.87 on average) were 58% off, and 86% had the right sign. So rev-vdW-DF2 missed our pass mark (0.2 eV and 25%, with differences under 50% off and 85% right in sign). RPBE met it. Trends between faces are barely tested. No measured case had a halogen, a precursor or a large ligand, or was on Mo or a silicide.", "In all 26 whole reactions that were checked against tabulated enthalpies (of metal halides, carbonyls and RuO₄), all four methods put the way from the gaseous precursor to the film too far uphill, by a mean 1.6 to 1.9 eV a molecule (47% to 57% of the mean size). Their spread doesn't show this error, and how it's shared among the steps is unknown.", "That check is of clean faces. Among spectators only two values were checked, water's binding among O on Ru and CO's barrier to burning among O on Rh (with 0.44 of a layer, against the measured 0.5), and the mean absolute error was 0.18 eV (20% of the mean size) in rev-vdW-DF2, 0.33 (37%) in r²SCAN+rVV10, 0.18 (21%) in optB88-vdW and 0.27 (30%) in RPBE. These are too few for a pass.", "A lower arrangement may exist. A fragment that is no step's reactant has seldom had such a start.", "Of 161 random states and tops on covered faces, a search twice as long from another seed found one lower by over 0.1 eV for 29 (18%), by 1.12 eV at most, and only a higher one for 25. It found one for 1 of the 2 that had none.", "In 14 random cases with no spin in the narrower cells, VASP's r²SCAN+rVV10 gave the saddles' heights over their two ends within 0.008 eV of this program's on average (1.0% of their mean size), and 0.04 eV at worst."], "outcome": "The top is a saddle that was converged on DFT's forces, with a negative curvature along its mode. DFT relaxations from its two sides gave the structures before and after it. Those could stop at 0.05 eV/Å, so either may be a shelf and no true minimum.", "top_above_the_reactants_eV": {"covered": {"rev-vdW-DF2": 0.19, "r²SCAN+rVV10": 0.05, "optB88-vdW": 0.2, "RPBE": 0.3, "range": "0.25 eV, 135% of their mean size (0.15 eV without RPBE)"}, "clean": {"rev-vdW-DF2": 0.41, "r²SCAN+rVV10": 0.42, "optB88-vdW": 0.45, "RPBE": 0.64}}, "top_above_the_free_molecule_eV": {"covered": {"rev-vdW-DF2": -0.63, "r²SCAN+rVV10": -0.9, "optB88-vdW": -0.76, "RPBE": 0.08, "range": "0.98 eV, 165% of their mean size (0.27 eV without RPBE)", "signs": "differ, but only by RPBE's"}, "clean": {"rev-vdW-DF2": -0.31, "r²SCAN+rVV10": -0.5, "optB88-vdW": -0.41, "RPBE": 0.7}}, "rise_of_the_top_from_the_clean_face_eV": {"rev-vdW-DF2": -0.31, "r²SCAN+rVV10": -0.4, "optB88-vdW": -0.35, "RPBE": -0.62, "range": "0.31 eV, 74% of their mean size (0.09 eV without RPBE)", "signs": "agree"}, "rates": {"about": "By transition-state theory, at kT/h over the highest in free energy of the top and the two sides, with no tunnelling, diffusion or count of equivalent paths. Where two fragments meet, a constant is per site, and is to be multiplied by both coverages. The adsorbate's atoms vibrate harmonically on a rigid slab, with imaginary modes and those under 50 cm⁻¹ raised to that, which understates the entropy of what is loosely bound. They leave out the layer's own vibrations and the entropy of its arrangements. The products apart have no energy here, so no rise to them is counted.", "°C": [200, 300, 400], "forward": {"rev-vdW-DF2_zero_point_change_to_the_top_eV": 0.0, "rev-vdW-DF2_prefactor_over_the_top_at_300_°C_per_s": "6.5e+11", "log10_rate_constant_per_s": {"rev-vdW-DF2": [9.8, 10.2, 10.4], "r²SCAN+rVV10": [11.3, 11.4, 11.4], "optB88-vdW": [9.7, 10.1, 10.3], "RPBE": [8.7, 9.2, 9.6], "range": [2.6, 2.2, 1.8], "range_without_RPBE": [1.6, 1.3, 1.1]}}, "from_the_gas": {"about": "Of an ideal gas that is trapped at every collision, and then either leaves or takes this step, on 15 sites a nm².", "collisions_per_site_and_s_at_10_Pa": [4900.0, 4400.0, 4100.0], "log10_chance_per_collision": {"rev-vdW-DF2": [0.0, -0.1, -0.2], "r²SCAN+rVV10": [0.0, 0.0, 0.0], "optB88-vdW": [0.0, 0.0, 0.0], "RPBE": [-5.7, -5.3, -5.1], "range": [5.7, 5.3, 5.1], "range_without_RPBE": [0.0, 0.1, 0.2]}}}, "in_rev-vdW-DF2": {"apart": {"TaF5*": "Ta to 1 Si"}, "along_the_path": {"before": {"eV_against_the_top_on_the_structures_mesh": -0.06, "parting_Ta1–F2_Å": 2.26, "bonded": "Ta to 1 Si; F to 1 Si"}, "top": {"eV_against_the_top_on_the_structures_mesh": 0.0, "parting_Ta1–F2_Å": 2.68, "bonded": "Ta to 1 Si; F to 1 Si"}, "after": {"eV_against_the_top_on_the_structures_mesh": -0.12, "parting_Ta1–F2_Å": 3.62, "bonded": "Ta to 1 Si; F to 1 Si"}}, "at_the_top": {"bonds_to_the_slab_Å": {"Ta1–Si(l)": [2.67], "F2–Si(l)": [1.69]}, "own_bonds_Å": {"Ta1–F3": 1.85, "Ta1–F4": 1.89, "Ta1–F5": 1.87, "Ta1–F6": 1.89}, "bader_charge_e": -0.69, "bader_charges_e": {"Ta1": 2.73, "F2": -0.89, "F3": -0.6, "F4": -0.65, "F5": -0.61, "F6": -0.66}, "work_function_eV": {"the_layer_alone": 4.92, "with_it": 4.94}, "wavenumbers_cm-1": "29i 23 37 84 98 110 134 153 168 176 193 221 245 472 619 632 659 694", "structure_Å": "Ta1 0.00 0.00 3.69; F2 1.50 -1.05 1.73; F3 -1.14 0.37 5.09; F4 -0.14 -1.87 3.93; F5 1.83 0.09 4.05; F6 -0.01 1.79 3.07; Si(l) -1.50 -0.43 1.52; Si(l) 1.36 -1.98 0.32"}}, "run_times": ["a search for a fragment's layers with the learned potential PET-MAD (120 atoms): 3,167 s on 16 vCPUs (AMD EPYC).", "anneals by molecular dynamics, and relaxations with a learned potential, and not DFT (105 atoms): 94 s on one shared H100.", "relaxations with a learned potential, and not DFT (105 atoms): 2 s on one shared H100.", "rev-vdW-DF2 relaxation of a slab in our DFT code, 5 runs (105 atoms): 73 to 184 s each on 16 vCPUs (AMD EPYC).", "rev-vdW-DF2 single point on a slab in our DFT code, with a search for lower electronic states, 4 runs (105 to 111 atoms): 32 to 1,387 s each on 16 vCPUs (AMD EPYC, Intel Xeon).", "a search for a fragment's poses with the learned potential PET-MAD (111 atoms): 1,505 s on 16 vCPUs (AMD EPYC).", "a search for a step's saddles with the learned potential PET-MAD (111 atoms): 1,616 s on 16 vCPUs (Intel Xeon).", "rev-vdW-DF2 search for a saddle and its ends in our DFT code, with the learned potential PET-MAD choosing the steps (111 atoms): 1,726 s on 16 vCPUs (AMD EPYC).", "r²SCAN+rVV10 single point on a slab in our DFT code, with a search for lower electronic states, 2 runs (105 to 111 atoms): 233 to 628 s each on 16 vCPUs (AMD EPYC, Intel Xeon).", "optB88-vdW single point on a slab in our DFT code, with a search for lower electronic states, 2 runs (105 to 111 atoms): 74 to 99 s each on 16 vCPUs (AMD EPYC).", "RPBE single point on a slab in our DFT code, with a search for lower electronic states, 2 runs (105 to 111 atoms): 79 to 93 s each on 16 vCPUs (AMD EPYC, Intel Xeon).", "rev-vdW-DF2 force constants of an adsorbate by finite differences in our DFT code (111 atoms): 700 s on 16 vCPUs (AMD EPYC)."]}